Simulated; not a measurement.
{"formula": "IrO2", "space_group": "P4_2/mnm", "property": "dilute substitutional solute", "of": {"solute": "Ru"}, "method": {"name": "r²SCAN supercell, relaxed in a fixed cell and corrected for its strain", "program": "dft", "known_error": "In pure non-magnetic metals, plain r²SCAN missed 22 measured heats of solution by 0.13 eV on average and up to 0.5, 32 changes of volume by 0.6 Å³ and up to 3.8, with transition metals' the worst, and 18 bindings with a vacancy by 0.07 eV and up to 0.2, and all three heats at saturation were 0.3 to 0.7 eV too high; no compound was checked."}, "notes": ["One atom of Ru took the place of one of Ir or O in a supercell of 72 atoms that repeats every 9.5 Å, and the atoms were relaxed in the fixed cell. Each of two unlike sites was calculated.", "No site between the atoms was calculated. Each relaxation kept its starting symmetry, so a lower form with less would have been missed. Zero-point motion and the entropy of vibrations are left out.", "The values leave out spin–orbit coupling."], "structure": {"cell": {"a": 4.487, "c": 3.162}, "sites": [["Ir", "2a", 0, 0, 0], ["O", "4f", 0.3087, 0.3087, 0]], "relaxed_in": "r²SCAN", "starting_structure": "a measured one from the Crystallography Open Database"}, "values": {"replaces": "Ir", "heat_of_solution_from_its_element_eV": -1.47, "chemical_potential_of_the_replaced_atom_for_that_heat_from_its_element_eV": -0.65, "heat_of_solution_at_saturation_eV": -0.01, "change_of_volume_Å3_per_solute_atom": -0.8}, "ground_state": {"method": "r²SCAN", "program": "dft", "energy_above_hull_meV_per_atom": 0, "magnetic_order": "none"}, "notes_on_the_results": {"notes": ["Its heat of solution on Ir is −1.47 eV, counted from hcp Ru (space group P6_3/mmc), so dissolving it gives off heat. That is for the growth of the host that favours the solute most, with a chemical potential, counted from the element at 0 K, of −0.65 eV for Ir, in equilibrium with O₂ gas at 1000 K and 1 bar. It would be 5.04 eV on O, in the growth that favours each. At saturation the heat on Ir is −0.01 eV, with chemical potentials, counted from the elements at 0 K, of −0.81 eV for Ru and 0.00 eV for Ir, in equilibrium with solid RuIrO₄ from OQMD. With little or no cost even then, it may dissolve far beyond the dilute limit, or form a compound that isn't listed.", "Relaxing moves the nearest atoms: 6 O by 0.01 Å inwards on average. By the cell's stress and the host's bulk modulus, each atom of Ru would shrink the crystal by 0.8 Å³, or 7% of a mean atom's volume. The Ru has next to no moment."]}, "run_times": {"this_property": ["Choice of a supercell: 2 s on 16 vCPUs (AMD EPYC).", "r²SCAN single point, 6 runs: from 12 s (6 atoms, 2,160 k-points) to 2.7 min (72 atoms, 180 k-points) on 16 vCPUs (AMD EPYC), summing to 7.7 min.", "r²SCAN single point (72 atoms, 180 k-points, spin-polarised): 6.8 min on 32 vCPUs (AMD EPYC).", "r²SCAN relaxation in a fixed cell, 5 runs (72 atoms, 3×3×3 k-mesh): from 35 s (4 steps) to 5.1 min (spin-polarised, 7 steps) on 16 vCPUs (AMD EPYC), summing to 10 min.", "Together these used 8.4 vCPU-hours.", "Its runs, timed or not, include those on the perfect crystal, but not any shared ones behind its elements' energies and its competing phases."]}}